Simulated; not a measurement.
{"formula": "AgTaWO6", "space_group": "R3", "property": "band gap under pressure", "method": {"name": "r²SCAN, from cells of slightly less and more volume with the shape and atoms relaxed, at 0 K", "program": "dft", "known_error": "In our tests of r²SCAN on nine mostly stiff crystals without moments, the gap's dE/d ln V was on average 1.0 eV from the measured one and its dE/dP 7 meV per GPa, though a soft crystal's error per GPa can be many times that."}, "notes": ["The slopes leave out spin–orbit coupling, which can change them.", "The remaining notes are on the crystal's structure and ground state.", "r²SCAN puts Cu's and Ag's filled d levels too high, so such a compound's gap is typically 0.8 to 1.5 eV too narrow, and can close.", "With spin–orbit coupling a gap in r²SCAN is usually too narrow, so it needn't be nearer the real one than the gap without."], "values": {"gap_slope_with_pressure_meV_per_GPa": -42.5, "gap_slope_with_log_volume_eV": 5.95, "least_direct_gap_slope_with_log_volume_eV": 6.37, "hydrostatic_bulk_modulus_GPa": 140}, "structure": {"cell": {"a": 5.444, "c": 13.562}, "sites": [["Ag", "3a", 0, 0, 0], ["Ta", "3a", 0, 0, 0.2574], ["W", "3a", 0, 0, 0.7561], ["O", "9b", 0.0035, 0.462, 0.4923], ["O", "9b", 0.1174, 0.777, 0.329]], "relaxed_in": "r²SCAN", "starting_structure": "a calculated one, made by putting other elements into a structure from the Materials Project or the Crystallography Open Database and relaxing it with the learned potential PET-OMat"}, "ground_state": {"method": "r²SCAN", "program": "dft", "energy_above_hull_meV_per_atom": 26, "band_gap_eV": 2.13, "band_gap_with_spin_orbit_eV": 1.95, "magnetic_order": "none"}, "notes_on_the_results": {"notes": ["With 2% less and more volume (steps of 0.02 in ln V), and the shape and atoms relaxed, the pressure changes by +2.92 and −2.68 GPa, which is a bulk modulus of 140 GPa. Each 1% of volume changes a by 0.35% and c by 0.29%.", "The r²SCAN gap changes by −115 meV when squeezed and by +123 meV when stretched, so dE/d ln V is 5.95 eV and dE/dP is −42.5 meV per GPa.", "The least direct gap changes by −124 meV when squeezed and by +131 meV when stretched, so its dE/d ln V is 6.37 eV and its dE/dP is −45.5 meV per GPa."]}, "run_times": {"this_property": ["r²SCAN relaxation in a fixed cell, 5 runs (9 atoms, 7×7×7 k-mesh): from 8 s (2 steps) to 22 s (7 steps) on 16 vCPUs (AMD EPYC), summing to 73 s.", "r²SCAN single point with band energies, 3 runs (9 atoms, 98 k-points): from 10 s (bands at 48 k-points) to 13 s (bands at 49 k-points) on 4 vCPUs (AMD EPYC), summing to 33 s.", "Together these used 22 vCPU-minutes."]}}